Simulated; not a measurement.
{"formula": "Cs2SnI6", "space_group": "Fm-3m", "property": "the electronic and static permittivities, Born charges and optical vibrations at Γ", "method": {"name": "the dielectric response, starting from the crystal as relaxed in revPBE+D3", "program": "our DFT code", "as_run": ["Our DFT code calculated the response to a field and the vibrations at Γ by perturbation theory in revPBE+D3, for the relaxed crystal. The k-mesh may be coarse for the vibrations. It wasn't refined further, since a small error in their forces would change the static permittivity by under 4%."], "in_general": "Perturbation theory gives the electronic permittivity and, except in most magnets, the Born charges. Where it can't take the ground state's functional, another stands in. Harmonic vibrations give the ions' part. Against measurements, r²SCAN's electronic permittivity was typically 5% off (HSE06's 2%), at worst 31% high or 66% low, and the top frequency 3%. Across 120 crystals, r²SCAN's static permittivity was typically 4% off below 20, and 21% above. Our DFT code gives the electrons' response and force constants. A repeat uses VASP. Our own scripts take slopes where runs give only forces or Berry phases, impose symmetry and sum rules, find the modes, and apply Gonze and Lee's formulas.", "caveats": ["In our tests r²SCAN's ε∞ was 7% above measurement in GaAs, but 29% in Cu₂O, whose band edge has d states."]}, "notes": ["Our DFT code calculated the response to a field and the vibrations at Γ by perturbation theory in revPBE+D3, for the relaxed crystal. The k-mesh may be coarse for the vibrations. It wasn't refined further, since a small error in their forces would change the static permittivity by under 4%."], "caution": "Some of these results are doubtful; see the notes after them.", "structure": {"cell": {"a": 11.697}, "sites": [["Cs", "8c", 0.25, 0.25, 0.25], ["Sn", "4a", 0, 0, 0], ["I", "24e", 0.2479, 0, 0]], "relaxed_in": "revPBE+D3", "starting_structure": "a measured one from the Crystallography Open Database"}, "values": {"electronic_permittivity": null, "static_permittivity": null, "refractive_index": null, "birefringence": null, "lowest_optical_vibration_at_Γ_in_cm⁻¹": null, "highest_vibration_at_Γ_without_the_longitudinal_shift_in_cm⁻¹": null, "highest_vibration_at_Γ_with_the_longitudinal_shift_in_cm⁻¹": null}, "notes_on_the_results": {"notes": ["This tool's values are printed only as calculated, and are too unsure to count as results. In revPBE+D3 the gap is only 0.06 eV, which is under the limit that we set for relying on the response to a field.", "Electronic permittivity ε∞, with the ions held: 5.34. Well below the gap and above the vibrations, the mean gives a refractive index of 2.311. In revPBE+D3, whose gaps are usually too narrow, the least direct gap is only 0.06 eV, so the index and the figures that follow from it may be too large. In our tests r²SCAN's ε∞ was 7% above measurement in GaAs, but 29% in Cu₂O, whose band edge has d states.", "Born charges in e, as means over directions: Cs +1.39, Sn +3.70, I −1.08 (principal values −2.00, −0.62 and −0.62).", "Static permittivity, with the ions free and the cell held: 8.80. Of the 3.46 that the ions add to the mean, 2.42 comes from the vibration at 42 cm⁻¹ (kinetic energy 75% Cs and 20% I) and 0.92 from that at 155 cm⁻¹ (70% Sn and 30% I). No mean frequency of the polar vibrations is given, since the lowest vibration came out imaginary.", "Optical vibrations at Γ, without the longitudinal shift, in cm⁻¹: 6i (×3), 36 (×3), 42* (×3), 50 (×3), 73 (×3), 79* (×3), 90 (×2), 121, 155* (×3). Those marked * are infrared-active. The lowest one's kinetic energy is 100% I, and the highest one's 70% Sn and 30% I. With the field that a long polar wave brings, the highest frequency in any direction is 168 cm⁻¹.", "The lowest frequency is too near zero to tell whether the crystal would distort, since for such a vibration a real one under 20 cm⁻¹ can't be told from an imaginary one."], "on_the_method": {"caveats": ["This tool's values are printed only as calculated, and are too unsure to count as results.", "In revPBE+D3, whose gaps are usually too narrow, the least direct gap is only 0.06 eV, so the index and the figures that follow from it may be too large.", "No mean frequency of the polar vibrations is given, since the lowest vibration came out imaginary.", "The lowest frequency is too near zero to tell whether the crystal would distort, since for such a vibration a real one under 20 cm⁻¹ can't be told from an imaginary one."]}}, "run_times": {"this_calculation": ["Our DFT code, revPBE+D3 DFPT Γ-point phonons, permittivity and Born charges with their ground state (9 atoms, 5×5×5 k-mesh, 5×5×5 k-mesh for the density and further k-points of its own for the field's response): 2.3 min on 16 vCPUs (Intel Xeon)."]}}